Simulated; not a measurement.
{"formula": "ZnTi(BO3)2", "space_group": "P2_1/c", "property": "refractive index and optical absorption", "method": {"name": "r²SCAN by independent particles, moved to HSE06's gap, without excitons, local fields, phonons or spin–orbit coupling", "program": "dft", "known_error": "In our tests on 54 crystals with direct gaps over 1.2 eV, it missed the refractive index measured below the gap by 3% on average, while Abbe numbers were about a quarter too high, and absorption near the edge was often only half the measured."}, "notes": ["The onsets share the error of HSE06's gap. In our tests on 35 oxides of early transition metals to which it gave over 4 eV, HSE06's gap was always wider than the measured one, mostly an edge of absorption, by 1.0 eV on average.", "Coordinates of k are in the reciprocal axes of the conventional cell.", "The remaining notes are on the crystal's structure and ground state.", "In a wide-gap oxide of Ti, V, Nb, Ta, Mo or W, the gap in r²SCAN is typically 0 to 15% below the measured edge of absorption, by our tests."], "values": {"refractive_index_at_long_wavelengths": 1.99, "electronic_permittivity": 3.97, "refractive_index_at_589_nm": 2.05, "refractive_index_at_589_nm_by_polarisation": {"at 19° from c": 2.01, "along b": 2.04, "at 49° from a": 2.09}, "birefringence_at_long_wavelengths": 0.071, "birefringence_at_589_nm": 0.087, "abbe_number": 25, "onset_of_direct_absorption_at_1_per_μm_eV": 4.5, "onset_above_band_gap_eV": 0.11, "onset_of_direct_absorption_at_10_per_μm_eV": 4.66, "direct_absorption_at_589_nm_per_μm": 0, "efficiency_of_an_ideal_solar_cell_0.5_μm_thick_by_direct_absorption_percent": 0.0}, "structure": {"cell": {"a": 4.433, "b": 5.65, "c": 8.614, "beta": 119.54}, "sites": [["Zn", "2a", 0, 0, 0], ["Ti", "2d", 0.5, 0, 0.5], ["B", "4e", 0.2483, 0.1294, 0.7472], ["O", "4e", 0.0642, 0.6735, 0.904], ["O", "4e", 0.2742, 0.1959, 0.9081], ["O", "4e", 0.4766, 0.5385, 0.7628]], "relaxed_in": "r²SCAN", "starting_structure": "a calculated one from the Open Quantum Materials Database"}, "ground_state": {"method": "r²SCAN", "program": "dft", "energy_above_hull_meV_per_atom": 72, "magnetic_order": "none"}, "notes_on_the_results": {"notes": ["Every transition is moved up by 1.39 eV, which makes the least direct gap 4.42 eV, as in HSE06. The band gap in HSE06 is 4.39 eV, and without phonons nothing is absorbed between the two.", "The transition across r²SCAN's least direct gap, at the zone-boundary point k = (0.5, 0, 0), is weak: its Kane energy 2|p|²/m is 0.15 eV, as a mean over polarisations. That is summed over the 2 transitions within about 0.03 eV of the lowest. The first transition at that point whose mean Kane energy is 1 eV or more lies 0.43 eV higher.", "Some polarisation reaches 1 per μm at 4.45 eV, and at 4.59 eV all of them do, a spread of 0.13 eV. The first polarisation lies nearly perpendicular to the bc plane and the last along b, 90° apart.", "Up to 11 eV, the mean ε₂, smoothed by 0.1 eV, has peaks of 5.2 at 5.0 eV and 3.5 at 9.3 eV."]}, "run_times": {"this_property": ["HSE06 single point with band energies (20 atoms, 36 k-points, bands at 9 k-points): 22 s on 16 vCPUs (AMD EPYC).", "r²SCAN single point with independent-particle optics (20 atoms, 90 k-points, 45-point k-mesh for the optics, 124 bands, k·p interpolation between the k-points): 46 s on 4 vCPUs (AMD EPYC).", "r²SCAN single point with independent-particle optics (20 atoms, 90 k-points, 1 k-point for the optics, 39 empty bands): 31 s on 4 vCPUs (AMD EPYC).", "Together these used 11 vCPU-minutes."]}}